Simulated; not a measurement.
{"formula": "MnPt0.5Rh0.5", "space_group": "Pm-3m", "property": "random alloy", "of": {"alloy": "MnPt1-xRhx", "x": 0.5}, "method": {"name": "r²SCAN on a special quasirandom cell of 64 atoms, at 0 K and without the entropy of mixing", "program": "The DFT code, and icet 4.0 for the arrangement", "known_error": "We have no test on such alloys, and in our tests on eight alloys of two metals, the mixing energy missed the measured or fitted one by 17 meV per atom on average, and by 48 in Cu–Au."}, "notes": ["In our tests on small cells of metals, the k-points left errors of up to 4 meV per atom in the mixing energy. That couldn't be checked here, and the error may be larger.", "The cell's spins were started in the antiferromagnetic order that was found for MnRh. No other start was tried, so a lower state may exist, and a real alloy's spins may be disordered. The mixing energy is taken from each end member's own lowest state, which for MnPt is antiferromagnetic.", "In our tests on metals, r²SCAN made strong magnets' moments 14% too large on average, and gave moments to many that have no magnetic order, which can also shift a mixing energy.", "Spin–orbit coupling is left out, though it is strong on Rh, and can change or remove the moments, and with them the order and any gap.", "The distances are means over each shared site's 8 nearest atoms.", "The formation energy is relative to antiferromagnetic δ-Mn (lower in r²SCAN than its usual form), fcc Rh and fcc Pt."], "structure": {"cell": {"a": 3.072}, "sites": [["Mn", "1a", 0, 0, 0], [{"Pt": 0.5, "Rh": 0.5}, "1b", 0.5, 0.5, 0.5]], "relaxed_in": "r²SCAN", "starting_structure": "one between the relaxed MnPt and MnRh, both begun in the structure of MnPt, which is a measured one from the Crystallography Open Database"}, "values": {"mixing_energy_meV_per_atom": 36.7, "interaction_parameter_eV_per_shared_site": 0.294, "formation_energy_eV_per_atom": -0.553, "net_spin_moment_μB_per_atom": 0.0, "mean_sizes_of_spin_moments_in_atomic_spheres_μB": {"Mn": 4.01, "Rh": 0.14, "Pt": 0.07}, "density_g_per_cm3": 11.69, "volume_Å3_per_atom": 14.49, "volume_above_vegards_law_percent": 0.6, "mean_nearest_neighbour_distances_Å": {"Mn–Pt": 2.67, "Mn–Rh": 2.65}}, "ground_state": {"method": "r²SCAN", "program": "dft", "energy_above_hull_meV_per_atom": 45}, "notes_on_the_results": {"notes": ["MnRh relaxes far from this structure, into space group Pm-3m, and the mixing energy and Vegard's law are taken from that form.", "Among measured and predicted phases the hull is of Mn4Rh3Pt (R-3m) and MnPt (P4/mmm), and lies 8 meV per atom below those end members.", "The structure is the supercell's average, in MnPt's symmetry, and the atoms lie up to 0.07 Å from its sites. A learned potential took the relaxation's first steps, and DFT finished it.", "Another structure of this formula, one from the Materials Project in space group Fm-3m, lies 37 meV per atom below the crystal. That structure has a formation energy of −0.591 eV per atom and 14.4 Å³ per atom, and is listed with 4 atoms in its primitive cell. On its own mesh of k-points, that structure's gap is zero in r²SCAN."]}, "run_times": {"this_property": ["r²SCAN single point, 21 runs (spin-polarised): from 4 s (2 atoms, 2,592 k-points, light settings) to 34 s (8 atoms, 648 k-points, light settings) on 4 vCPUs, summing to 3.8 min.", "r²SCAN relaxation, 3 runs (spin-polarised): from 22 s (4 atoms, 640 k-points, 5 steps) to 32 s (2 atoms, 2,880 k-points, 6 steps) on 4 vCPUs (Intel Xeon), summing to 83 s.", "r²SCAN relaxation, 2 runs (spin-polarised): 7 s (4 atoms, 600 k-points, 7 steps) and 8 s (2 atoms, 6,656 k-points, 4 steps) on 16 vCPUs.", "r²SCAN single point (2 atoms, 2,420 k-points, spin-polarised, light settings): 5 s on 4 vCPUs (AMD EPYC 9R45).", "r²SCAN single point with band energies (4 atoms, 3,528 k-points, bands at 328 k-points, spin-polarised): 40 s on 4 vCPUs (Intel Xeon Platinum 8488C).", "r²SCAN single point with density of states (4 atoms, 2,304 k-points, spin-polarised): 5 s on 16 vCPUs (AMD EPYC).", "r²SCAN+SOC single point with density of states (4 atoms, 2,304 k-points): 11 s on one H100 GPU.", "The learned potential PET-OMat, first guess at the structure, which DFT may not use (2 atoms): 8 s on 4 vCPUs (Intel Xeon).", "r²SCAN single point, 14 runs (spin-polarised): from 6 s (2 atoms, 320 k-points) to 12 s (4 atoms, 1,458 k-points, light settings) on 4 vCPUs, summing to 2.1 min.", "r²SCAN single point, 3 runs (spin-polarised): from 11 s (8 atoms, 768 k-points, light settings) to 6.9 min (64 atoms, 120 k-points) on 16 vCPUs (AMD EPYC), summing to 8.0 min.", "r²SCAN relaxation, 3 runs (2 atoms, spin-polarised): from 13 s (1,134 k-points, 8 steps) to 26 s (3,168 k-points, 7 steps) on 4 vCPUs, summing to 52 s.", "r²SCAN relaxation, 9 runs (spin-polarised): from 9 s (4 atoms, 700 k-points, 4 steps) to 4.5 min (64 atoms, 48 k-points, 5 steps) on 16 vCPUs (AMD EPYC), summing to 7.2 min.", "r²SCAN single point with band energies (8 atoms, 2,048 k-points, bands at 213 k-points, spin-polarised): 28 s on 16 vCPUs (AMD EPYC).", "The learned potential PET-OMat, relaxations of the shaken end members, with the choice of their supercell (64 atoms): 15 s on 4 vCPUs (Intel Xeon).", "icet and the learned potential PET-OMat, search for a special quasirandom structure, and its relaxation to start DFT from (64 atoms): 25 s on 4 vCPUs (Intel Xeon).", "Together these used 4.9 vCPU-hours and 11 s of an H100.", "Of these, the runs added for a random alloy's supercell (methods run: r²SCAN, a learned potential) used 4.9 vCPU-hours.", "A calculation may also rest on runs that weren't added for it.", "Its runs, timed or not, include those on its pure end members."]}}